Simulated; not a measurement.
{"formula": "La2YAuTe5", "space_group": "Cmc2_1", "property": "electric field gradients and quadrupole couplings", "method": {"name": "r²SCAN+rVV10", "program": "dft", "known_error": "These runs use's own PAW data, which differ from the ground state's."}, "notes": ["The gradients are for atoms at rest. Vzz is the tensor's principal value of largest size. A coupling is the size of eQVzz/h, for the isotope's tabulated quadrupole moment Q (Stone, IAEA, INDC(NDS)-0833, 2021). A site's number counts its element's sites in the structure's order.", "Spin–orbit coupling is left out, which can move the gradients at and beside Au and Te. In our tests it moved some heavy elements' by next to nothing, and Bi's in Bi₂Se₃ by over half.", "The remaining notes are on the crystal's structure and ground state.", "The ground state's band edges weren't searched for again with spin–orbit coupling, so its gap with that may be too wide. The ground state's two gaps alone don't show whether spin–orbit coupling has inverted the bands.", "Without spin–orbit coupling, a narrow gap in r²SCAN+rVV10 of a compound of Sb, Te, Hg or Tl can be too wide as well as too narrow."], "caution": "Some of these results are doubtful; see the notes after them.", "structure": {"cell": {"a": 4.397, "b": 19.082, "c": 13.211}, "sites": [["La", "4a", 0, 0.1141, 0], ["La", "4a", 0, 0.1225, 0.378], ["Y", "4a", 0, 0.1889, 0.6788], ["Au", "4a", 0, 0.4278, 0.2328], ["Te", "4a", 0, 0.0386, 0.6217], ["Te", "4a", 0, 0.2904, 0.0184], ["Te", "4a", 0, 0.3043, 0.3454], ["Te", "4a", 0, 0.3533, 0.687], ["Te", "4a", 0, 0.4996, 0.9134]], "relaxed_in": "r²SCAN+rVV10", "starting_structure": "a calculated one from the Alexandria database"}, "values": {"sites": {"La1": {"Vzz_1e21_V_per_m2": 4.78, "asymmetry": 0.91, "isotope": "139La", "quadrupole_coupling_size_MHz": 23.8, "highest_NQR_line_MHz": 4.64}, "La2": {"Vzz_1e21_V_per_m2": -4.85, "asymmetry": 0.58, "isotope": "139La", "quadrupole_coupling_size_MHz": 24.2, "highest_NQR_line_MHz": 5.0}, "Y": {"Vzz_1e21_V_per_m2": -2.33, "asymmetry": 0.65}, "Au": {"Vzz_1e21_V_per_m2": 13.6, "asymmetry": 0.41, "Vzz_axis": "along b", "isotope": "197Au", "quadrupole_coupling_size_MHz": 180, "highest_NQR_line_MHz": 92.3}, "Te1": {"Vzz_1e21_V_per_m2": -23.8, "asymmetry": 0.28}, "Te2": {"Vzz_1e21_V_per_m2": -8.26, "asymmetry": 0.1}, "Te3": {"Vzz_1e21_V_per_m2": 18.9, "asymmetry": 0.07}, "Te4": {"Vzz_1e21_V_per_m2": -8.52, "asymmetry": 0.8}, "Te5": {"Vzz_1e21_V_per_m2": 12.1, "asymmetry": 0.26}}}, "ground_state": {"method": "r²SCAN+rVV10", "program": "dft", "energy_above_hull_meV_per_atom": 30, "magnetic_order": "none"}, "notes_on_the_results": {"notes": ["By Löwdin's projections in the DFT code, Au's d orbitals hold 9.73 electrons, and dxy + dx²−y² − (dxz + dyz)/2 − dz² is +0.02, with z along the axis of Vzz. These counts move charge from anions to cations, so they compare only between sites with like neighbours, and to about 0.03 electron. A positive imbalance makes Vzz more positive, but uneven p orbitals, which aren't counted, often outweigh it.", "The gradient at Au is less sure than the known error says. Those of linear gold(I) were 11 to 38% too small, and those of square-planar gold(III) up to 1.9 mm/s off, most of all where the measured one is near zero.", "Where the asymmetry is near 1, Vzz's sign and axis say little."]}, "run_times": {"this_property": ["r²SCAN+rVV10 single point with electric field gradients (18 atoms, 80 k-points): 2.2 min on 4 vCPUs (Intel Xeon).", "r²SCAN+rVV10 single point (18 atoms, 80 k-points): 45 s on 16 vCPUs (AMD EPYC).", "Together these used 21 vCPU-minutes."]}}